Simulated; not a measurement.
{"formula": "Ti2Mn2RuIrSi2", "space_group": "P-4m2", "property": "optical response and colour of a metal", "method": {"name": "r²SCAN", "program": "dft", "known_error": "In our tests on 21 metals, its reflectance near 633 nm missed the measured one by 4 percentage points in the median, but by 19 to 28 in copper, TiN and AuAl₂, and in an earlier test by 38 in VN."}, "notes": ["The spectrum is that of independent particles, without local fields or spin–orbit coupling. The free electrons' damping isn't calculated, but taken as 0.1 eV. The transitions between bands are smeared by 0.1 eV, and their lifetimes, which would smooth peaks and dips, are left out.", "A reflectance is a flat surface's at normal incidence, and the colour is that of its mirror reflection in daylight. They and ε are means over polarisations. The film is free-standing and has that mean ε, and the sunlight is AM1.5G. The sphere is far smaller than the wavelength, and a value for a range is a mean over photon energy.", "These are the figures of the magnetic order that is given, and can change much with that order. The plasma energy and colour can be far off if the moments are false.", "The lowest plasmon is taken as the first energy at which ε₁ rises through zero with an ε₂ under 2, or under 5 if that zero is sharp. The strongest peak of energy loss can lie far higher. Over 8 eV ε₁ often grazes zero, so the plasmon can be many eV wide, and another zero could have counted. Its energy hasn't been tested against measurement.", "The remaining notes are on the crystal's structure and ground state.", "r²SCAN can give a metal moments that are too large, or that the real one lacks, and can choose the wrong order."], "values": {"unscreened_plasma_energy_of_free_electrons_eV": 2.5, "least_unscreened_plasma_energy_over_polarisations_eV": 2.44, "polarisation_of_plasmon_and_onset": "none, as they are those of the mean ε", "lowest_plasmon_eV": 20.75, "interband_onset_eV": null, "reflectance_percent": {"450 nm": 56, "550 nm": 56, "633 nm": 54, "650 nm": 54}, "permittivity_at_633_nm": {"ε1": 33, "ε2": 21}, "interband_ε2": {"0.5 eV": 11, "0.75 eV": 5.7, "1 eV": 0.68, "1.25 eV": 4.4, "1.5 eV": 7.7, "2 eV": 23, "3 eV": 28, "5 eV": 15}, "colour_CIELAB": {"L*": 79, "a*": -2, "b*": 0, "C*": 2}, "sunlight_absorbed_by_an_opaque_piece_percent": 50, "daylight_through_a_10_nm_film_percent": 12, "width_of_hyperbolic_range_eV": 0.0, "absorption_of_a_small_sphere_in_water_um2_per_um3": {"400 to 700 nm": 5.6, "700 to 1350 nm": 0.88}, "mean_interband_ε2_from_800_to_2500_nm": 5.0}, "structure": {"cell": {"a": 4.154, "c": 5.865}, "sites": [["Ti", "2g", 0, 0.5, 0.2452], ["Mn", "1a", 0, 0, 0], ["Mn", "1c", 0.5, 0.5, 0.5], ["Ru", "1b", 0.5, 0.5, 0], ["Ir", "1d", 0, 0, 0.5], ["Si", "2g", 0, 0.5, 0.7546]], "relaxed_in": "r²SCAN", "starting_structure": "a calculated one from the Open Quantum Materials Database"}, "ground_state": {"method": "r²SCAN", "program": "dft", "energy_above_hull_meV_per_atom": 103, "magnetic_order": "ferromagnetic"}, "notes_on_the_results": {"notes": ["The free electrons' plasma energy is 2.50 eV (2.4 across c and 2.6 along c). The mean ε₁ first rises through zero at 0.57 eV, but with an ε₂ of 12 that is too damped to count as a plasmon. The lowest zero that is sharp, or has little loss, is the plasmon at 20.75 eV.", "Up to 8 eV, the mean ε₂ of the transitions between bands has a local peak of 34 at 2.4 eV. It is already over 1 at 0.3 eV, the lowest energy that is looked at, so no onset is given. A clear window, in which it stays under 1 just above the plasmon, is looked for only where the plasmon lies under 5 eV.", "Between 0.5 and 5 eV, a small sphere of it in water absorbs with its most prominent peak at 0.60 eV, where its cross-section for each volume is 4.7 μm² per μm³ and ε is 0.01 + 10i for the polarisation that absorbs most. By 5 eV that cross-section has risen further, to 35. The sphere's plasmon needs ε₁ near −3.5 and a small ε₂."]}, "run_times": {"this_property": ["r²SCAN single point with independent-particle optics (8 atoms, 864 k-points, 111 bands, k·p interpolation between the k-points, spin-polarised): 2.9 min on 4 vCPUs (AMD EPYC)."]}}